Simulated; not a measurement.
{"material": "amorphous Hf₀.₈Al₀.₂O₁.₉ on monolayer MoTe₂", "family": "amorphous insulators on monolayer channels", "design": {"channel": "MoTe2", "host": "Hf", "guest": "Al", "share": 0.2, "nitrogen": 0}, "what": "one periodic stack of amorphous Hf₀.₈Al₀.₂O₁.₉ and monolayer MoTe₂, with two interfaces", "formula": "Al10Hf40Mo12H8O99Te24", "method": "A stack is periodic, with one perfect trigonal prismatic sheet of 12 formula units between the two faces of a film of the insulator. The film was melted and quenched alone by the learned potential PET-MAD, with every mass set to 25 u, and four hydrogens on each face, which extra anions balance (two H₂O in an oxide). Restraints kept it within 21 Å, the anions apart, and each hydrogen on an anion near its face. That potential, with D3's dispersion, laid the sheet on the film and set the stack's height. Then r²SCAN+rVV10 relaxed its atoms for up to about eight steps at Γ, and r²SCAN at one other k-point lined up the sheet and the film's middle by the potentials at their atoms. The insulator's edges are medians over 6 cells of the glass alone, which PET-MAD quenched and r²SCAN relaxed. They are from PBE0 with 1/ε∞ of exact exchange, in one snapshot of PET-MAD's zero-point and 300 K vibrations. The sheet is cut from the 2H crystal, as r²SCAN+rVV10 relaxes that. Its edges are the free sheet's in HSE06, each moved as spin–orbit coupling moves r²SCAN's. The code is our DFT code, but for the crystal, the spin–orbit shifts and the glass's ε∞, which are VASP's.", "check_against_measurements": {"summary": "This method failed its check, against 20 barriers for holes by photoemission on MoS₂ and WS₂ of one or more layers. A change of insulator was 1.31 eV off (root mean square), where 0.5 was allowed and predicting no change gives 1.28. The values were 1.0 eV off, and the worst, one each of TiO₂ and ZnO, 2.5 eV. Three changes of channel on silica were 0.95 eV off, against 0.57. Six conduction edges by internal photoemission were from 0.4 eV too low to 1.4 eV too high. These figures are from before hydrogen was tethered to the anions in the melt. The channel's gap, which the barrier for electrons subtracts, is unchecked, as are the density, the permittivity and the bonds.", "properties": {}}, "caveats": ["The barriers rest on the dipoles of the film's faces, which the potential and the assumed amount of hydrogen set, and the standard errors leave that out. The potential feels no long-range field, and nothing keeps a film unpolarised. So a stack's barriers are for the film's middle, between faces whose own can differ by 2 eV. An insulator that is grown on a sheet may meet it quite differently, and its screening of the sheet's gap isn't included.", "A stack has a gap if r²SCAN gives it over 0.3 eV at its one k-point. The others are averaged in, and the mean is unsound if they are the majority.", "By our own rule, a cell is partly crystallised if its cations' strongest Bragg peak is over half a perfect crystal's. Glassy ones have 0.15 to 0.4 of it, and some lie between.", "The hybrid's gaps of these glasses can miss those of real films by about 2 eV either way. Silica's is 9.9 eV against a measured 8.9 (Afanas'ev and Stesmans, 2000).", "The quick quench leaves defects in some films, such as molecules of water, or silicon with under four anions."], "this_stack": {"electron_barrier_ev": 1.758, "hole_barrier_ev": 3.259, "r2scan_gap_at_one_k_point_ev": 1.514}, "mean_of_all_stacks": {"electron_barrier_ev": 1.802, "hole_barrier_ev": 3.215, "percent_with_a_gap": 100.0}, "partly_crystallised": false, "strongest_bragg_peak_of_the_cations": 0.274, "closest_pair_across_without_hydrogen": {"atoms": "Te–O", "angstrom": 2.89}, "hydrogens_on_no_anion": 0, "oxygens_with_two_or_more_hydrogens": 0, "quench_ps": 13.8, "structure_from_learned_potential": {"lattice_angstrom": [[12.271, 0.0, 0.0], [-6.135, 10.627, 0.0], [0.0, 0.0, 24.239]], "sites_fractional": [["Mo", 0.1727, 0.6744, 0.0748], ["Te", 0.8383, 0.3404, 1.0], ["Te", 0.8402, 0.3421, 0.1484], ["Mo", 0.3385, 0.0072, 0.0749], ["Te", 0.0068, 0.6744, 0.0001], ["Te", 0.0054, 0.673, 0.1481], ["Mo", 0.1711, 0.1733, 0.0734], ["Te", 0.8387, 0.8406, 0.9997], ["Te", 0.8362, 0.8392, 0.1473], ["Mo", 0.3392, 0.5093, 0.0735], ["Te", 0.0049, 0.1742, 0.9993], ["Te", 0.0056, 0.1747, 0.1476], ["Mo", 0.5059, 0.8405, 0.075], ["Te", 0.1721, 0.5091, 0.9997], ["Te", 0.1727, 0.507, 0.1483], ["Mo", 0.507, 0.3408, 0.0736], ["Te", 0.1722, 0.0061, 0.9999], ["Te", 0.171, 0.0079, 0.1485], ["Mo", 0.6707, 0.6735, 0.0733], ["Te", 0.3393, 0.3413, 0.9997], ["Te", 0.3399, 0.3412, 0.1462], ["Mo", 0.8404, 0.0079, 0.0746], ["Te", 0.5052, 0.6761, 0.999], ["Te", 0.5058, 0.6734, 0.1485], ["Mo", 0.6732, 0.175, 0.0754], ["Te", 0.3393, 0.8407, 0.001], ["Te", 0.3398, 0.8415, 0.1493], ["Mo", 0.8392, 0.508, 0.0739], ["Te", 0.5059, 0.172, 0.0005], ["Te", 0.5056, 0.1749, 0.1485], ["Mo", 0.005, 0.8402, 0.0742], ["Te", 0.6726, 0.5076, 0.9994], ["Te", 0.6726, 0.5081, 0.1479], ["Mo", 0.0061, 0.3416, 0.0738], ["Te", 0.6739, 0.0087, 0.0026], ["Te", 0.6735, 0.0076, 0.1492], ["O", 0.8665, 0.4929, 0.578], ["Hf", 0.0118, 0.1555, 0.3071], ["Hf", 0.2104, 0.6182, 0.8155], ["O", 0.4684, 0.0513, 0.4865], ["Hf", 0.9608, 0.3602, 0.3805], ["Hf", 0.6483, 0.8688, 0.5396], ["O", 0.474, 0.825, 0.6706], ["O", 0.9634, 0.2497, 0.8085], ["O", 0.3945, 0.5563, 0.537], ["Hf", 0.3818, 0.8888, 0.32], ["Hf", 0.5568, 0.5683, 0.5718], ["Hf", 0.4424, 0.5592, 0.7195], ["Hf", 0.8274, 0.1328, 0.6141], ["O", 0.6266, 0.96, 0.7946], ["Hf", 0.9385, 0.384, 0.7458], ["Hf", 0.8636, 0.8546, 0.3183], ["O", 0.2141, 0.4847, 0.8617], ["O", 0.9342, 0.7687, 0.2598], ["Al", 0.6846, 0.5072, 0.6581], ["O", 0.0576, 0.6495, 0.5304], ["Hf", 0.6725, 0.1324, 0.4898], ["O", 0.0221, 0.1358, 0.4697], ["Hf", 0.8382, 0.013, 0.428], ["Al", 0.6661, 0.1495, 0.7007], ["O", 0.1681, 0.2538, 0.2676], ["O", 0.3293, 0.4046, 0.7636], ["Al", 0.509, 0.4114, 0.4356], ["Hf", 0.4544, 0.8268, 0.7594], ["O", 0.2786, 0.6617, 0.4615], ["O", 0.0458, 0.8637, 0.8334], ["O", 0.7885, 0.0619, 0.8655], ["O", 0.8896, 0.2165, 0.3174], ["O", 0.5775, 0.7493, 0.7412], ["O", 0.5612, 0.3209, 0.3951], ["O", 0.6483, 0.2733, 0.5221], ["O", 0.7896, 0.8164, 0.7022], ["O", 0.0548, 0.5164, 0.3299], ["Hf", 0.5815, 0.7929, 0.3662], ["O", 0.2326, 0.6924, 0.6284], ["O", 0.8241, 0.9473, 0.5043], ["O", 0.8934, 0.9672, 0.7833], ["Hf", 0.0484, 0.5468, 0.6052], ["Al", 0.7165, 0.6834, 0.451], ["O", 0.4615, 0.7721, 0.2979], ["O", 0.8078, 0.6505, 0.8161], ["O", 0.5266, 0.8985, 0.9076], ["O", 0.064, 0.0298, 0.6816], ["O", 0.1319, 0.182, 0.7626], ["O", 0.419, 0.161, 0.6082], ["O", 0.5672, 0.4608, 0.5077], ["O", 0.7656, 0.2229, 0.7562], ["O", 0.936, 0.1871, 0.6955], ["Al", 0.5193, 0.2538, 0.6662], ["Al", 0.3523, 0.0389, 0.7248], ["Hf", 0.2427, 0.1232, 0.6336], ["Hf", 0.1539, 0.3417, 0.8119], ["O", 0.7059, 0.0294, 0.6927], ["O", 0.0215, 0.8513, 0.3531], ["O", 0.1202, 0.4523, 0.7625], ["O", 0.029, 0.8192, 0.7315], ["O", 0.5271, 0.3284, 0.8129], ["Hf", 0.9032, 0.6688, 0.5468], ["O", 0.7573, 0.818, 0.4076], ["Hf", 0.031, 0.7061, 0.3162], ["Hf", 0.2589, 0.4047, 0.5886], ["O", 0.08, 0.6456, 0.8544], ["O", 0.9496, 0.8413, 0.5841], ["O", 0.2345, 0.8469, 0.4706], ["O", 0.3618, 0.4033, 0.4172], ["Hf", 0.986, 0.6765, 0.7992], ["Hf", 0.1435, 0.9087, 0.419], ["O", 0.2098, 0.788, 0.2872], ["Hf", 0.4411, 0.1377, 0.4188], ["O", 0.6743, 0.7938, 0.854], ["O", 0.5536, 0.5361, 0.6593], ["Al", 0.0722, 0.1785, 0.6942], ["O", 0.4024, 0.3683, 0.5844], ["O", 0.9229, 0.9934, 0.2654], ["O", 0.7825, 0.9468, 0.6079], ["Al", 0.7513, 0.3337, 0.5819], ["O", 0.0899, 0.4384, 0.4489], ["O", 0.7537, 0.6261, 0.602], ["O", 0.5663, 0.7348, 0.6047], ["Hf", 0.3332, 0.5338, 0.4606], ["O", 0.3314, 0.9849, 0.3724], ["O", 0.0236, 0.7006, 0.6359], ["Hf", 0.6861, 0.4697, 0.7801], ["O", 0.443, 0.8052, 0.5469], ["Hf", 0.7265, 0.7499, 0.7872], ["Hf", 0.692, 0.1353, 0.3378], ["O", 0.515, 0.1225, 0.705], ["Hf", 0.1957, 0.2358, 0.4303], ["O", 0.3466, 0.5531, 0.6419], ["Hf", 0.3564, 0.259, 0.7853], ["O", 0.1793, 0.0988, 0.5599], ["O", 0.2498, 0.2555, 0.8555], ["O", 0.6211, 0.9422, 0.4672], ["O", 0.1089, 0.4362, 0.5684], ["Hf", 0.4878, 0.282, 0.5442], ["O", 0.8357, 0.6495, 0.4733], ["O", 0.343, 0.639, 0.7509], ["O", 0.3999, 0.2437, 0.4724], ["O", 0.7323, 0.2321, 0.6398], ["O", 0.1118, 0.6608, 0.748], ["O", 0.2076, 0.3414, 0.5031], ["O", 0.9153, 0.4791, 0.4292], ["O", 0.5378, 0.0455, 0.2938], ["Al", 0.3942, 0.7188, 0.6142], ["O", 0.6319, 0.3783, 0.7092], ["O", 0.9556, 0.0234, 0.3685], ["O", 0.6449, 0.5485, 0.4082], ["O", 0.6701, 0.0452, 0.5623], ["O", 0.2661, 0.0632, 0.7803], ["O", 0.652, 0.7076, 0.5125], ["O", 0.9701, 0.4394, 0.6695], ["O", 0.0952, 0.2787, 0.3766], ["O", 0.2429, 0.9697, 0.6678], ["O", 0.8504, 0.2688, 0.5488], ["O", 0.375, 0.2181, 0.703], ["O", 0.0334, 0.91, 0.4774], ["Al", 0.6437, 0.9159, 0.8638], ["O", 0.679, 0.7649, 0.3073], ["Hf", 0.9053, 0.7696, 0.6648], ["O", 0.5902, 0.564, 0.7704], ["O", 0.2298, 0.1016, 0.4077], ["O", 0.8661, 0.4794, 0.7852], ["Hf", 0.7618, 0.4691, 0.391], ["O", 0.711, 0.9891, 0.3635], ["Hf", 0.1822, 0.7824, 0.685], ["Hf", 0.8216, 0.0903, 0.7773], ["Hf", 0.0681, 0.9875, 0.7682], ["O", 0.783, 0.3275, 0.3542], ["Hf", 0.9992, 0.9987, 0.5371], ["Hf", 0.6571, 0.8514, 0.6692], ["O", 0.8482, 0.5806, 0.3315], ["O", 0.6083, 0.134, 0.4076], ["O", 0.8056, 0.6048, 0.7051], ["O", 0.3355, 0.8897, 0.738], ["Hf", 0.0985, 0.6194, 0.4558], ["O", 0.1939, 0.2681, 0.6483], ["O", 0.6261, 0.3692, 0.6114], ["O", 0.4878, 0.6565, 0.4219], ["O", 0.8509, 0.1959, 0.4446], ["Hf", 0.4018, 0.8577, 0.4729], ["O", 0.3624, 0.7801, 0.8313], ["O", 0.9848, 0.1634, 0.5732], ["O", 0.0945, 0.7198, 0.3937], ["Hf", 0.0088, 0.2867, 0.5087], ["O", 0.4389, 0.844, 0.3899], ["H", 0.4929, 0.7606, 0.2633], ["H", 0.9882, 0.8389, 0.2364], ["H", 0.2381, 0.2769, 0.2433], ["H", 0.1312, 0.5332, 0.3114], ["H", 0.8582, 0.0962, 0.8908], ["H", 0.0797, 0.8849, 0.8701], ["H", 0.2904, 0.289, 0.8906], ["H", 0.4473, 0.8533, 0.8869]]}, "structure_after_r2scan": {"lattice_angstrom": [[12.271, 0.0, 0.0], [-6.135, 10.627, 0.0], [0.0, 0.0, 24.239]], "sites_fractional": [["Mo", 0.1792, 0.6817, 0.0792], ["Te", 0.8454, 0.3498, 0.0053], ["Te", 0.8462, 0.3518, 0.1527], ["Mo", 0.3456, 0.0194, 0.0797], ["Te", 0.014, 0.6841, 0.0042], ["Te", 0.0134, 0.6806, 0.1524], ["Mo", 0.1765, 0.1813, 0.0792], ["Te", 0.8462, 0.8511, 0.0051], ["Te", 0.841, 0.847, 0.1501], ["Mo", 0.3448, 0.5198, 0.078], ["Te", 0.0127, 0.1849, 0.0045], ["Te", 0.0126, 0.1859, 0.1536], ["Mo", 0.5163, 0.8522, 0.079], ["Te", 0.1787, 0.5182, 0.0034], ["Te", 0.1803, 0.5174, 0.1541], ["Mo", 0.5163, 0.3507, 0.078], ["Te", 0.1788, 0.0163, 0.0048], ["Te", 0.1778, 0.0166, 0.1543], ["Mo", 0.6748, 0.6792, 0.077], ["Te", 0.3455, 0.3499, 0.0055], ["Te", 0.3476, 0.3518, 0.1508], ["Mo", 0.8473, 0.0203, 0.0797], ["Te", 0.511, 0.6853, 0.0029], ["Te", 0.5126, 0.6831, 0.1525], ["Mo", 0.678, 0.1823, 0.0798], ["Te", 0.3463, 0.8512, 0.0063], ["Te", 0.348, 0.8516, 0.1528], ["Mo", 0.845, 0.5184, 0.0782], ["Te", 0.5129, 0.182, 0.0044], ["Te", 0.5129, 0.1852, 0.154], ["Mo", 0.014, 0.8494, 0.0791], ["Te", 0.6794, 0.5162, 0.0025], ["Te", 0.6793, 0.5177, 0.153], ["Mo", 0.0152, 0.3527, 0.0789], ["Te", 0.6826, 0.0194, 0.006], ["Te", 0.6808, 0.0178, 0.1548], ["O", 0.8645, 0.4905, 0.5774], ["Hf", 0.0095, 0.1511, 0.3038], ["Hf", 0.2105, 0.617, 0.8151], ["O", 0.4659, 0.0489, 0.485], ["Hf", 0.9595, 0.357, 0.3781], ["Hf", 0.6463, 0.8656, 0.5377], ["O", 0.4734, 0.8223, 0.6691], ["O", 0.9631, 0.2479, 0.8066], ["O", 0.3938, 0.5533, 0.5348], ["Hf", 0.3779, 0.886, 0.3185], ["Hf", 0.555, 0.5652, 0.5703], ["Hf", 0.4415, 0.5571, 0.7184], ["Hf", 0.8263, 0.1308, 0.6126], ["O", 0.6255, 0.9592, 0.7934], ["Hf", 0.9371, 0.38, 0.7444], ["Hf", 0.8588, 0.8514, 0.3175], ["O", 0.2137, 0.4831, 0.8609], ["O", 0.9294, 0.7661, 0.2605], ["Al", 0.6829, 0.5041, 0.6566], ["O", 0.0544, 0.6457, 0.5288], ["Hf", 0.6691, 0.128, 0.4877], ["O", 0.0218, 0.1343, 0.4678], ["Hf", 0.8404, 0.0131, 0.426], ["Al", 0.6638, 0.146, 0.6995], ["O", 0.1779, 0.2212, 0.2733], ["O", 0.328, 0.4023, 0.7622], ["Al", 0.5067, 0.4081, 0.434], ["Hf", 0.4537, 0.8245, 0.7585], ["O", 0.2755, 0.6586, 0.4605], ["O", 0.0473, 0.8633, 0.8323], ["O", 0.7883, 0.0598, 0.8641], ["O", 0.8873, 0.2136, 0.3152], ["O", 0.5763, 0.7484, 0.7399], ["O", 0.5597, 0.3179, 0.3936], ["O", 0.6471, 0.2696, 0.5209], ["O", 0.7868, 0.812, 0.7005], ["O", 0.0519, 0.5152, 0.3282], ["Hf", 0.5784, 0.7932, 0.3664], ["O", 0.2308, 0.69, 0.6276], ["O", 0.8225, 0.9498, 0.5028], ["O", 0.8899, 0.9619, 0.7815], ["Hf", 0.0469, 0.5449, 0.6038], ["Al", 0.716, 0.6809, 0.4493], ["O", 0.4578, 0.7689, 0.2983], ["O", 0.8075, 0.651, 0.8138], ["O", 0.5298, 0.9102, 0.9087], ["O", 0.0631, 0.0284, 0.6803], ["O", 0.1296, 0.1792, 0.7615], ["O", 0.4172, 0.1587, 0.6072], ["O", 0.5655, 0.4571, 0.5064], ["O", 0.7642, 0.2196, 0.7547], ["O", 0.9355, 0.1866, 0.6939], ["Al", 0.5172, 0.2518, 0.665], ["Al", 0.3509, 0.0364, 0.7238], ["Hf", 0.2415, 0.1221, 0.6327], ["Hf", 0.1538, 0.3409, 0.8112], ["O", 0.7047, 0.0269, 0.691], ["O", 0.0143, 0.845, 0.3539], ["O", 0.1189, 0.4516, 0.7622], ["O", 0.0264, 0.8175, 0.7297], ["O", 0.5265, 0.3288, 0.8114], ["Hf", 0.9013, 0.6661, 0.5452], ["O", 0.7571, 0.8175, 0.4074], ["Hf", 0.0273, 0.7024, 0.3151], ["Hf", 0.2568, 0.4016, 0.5868], ["O", 0.0799, 0.6448, 0.8531], ["O", 0.9461, 0.8381, 0.5822], ["O", 0.2309, 0.844, 0.4697], ["O", 0.3596, 0.4008, 0.4156], ["Hf", 0.9857, 0.6746, 0.7978], ["Hf", 0.14, 0.9056, 0.4175], ["O", 0.2057, 0.7841, 0.2868], ["Hf", 0.4395, 0.1346, 0.4169], ["O", 0.6685, 0.7927, 0.8523], ["O", 0.5517, 0.533, 0.6578], ["Al", 0.0709, 0.1766, 0.6931], ["O", 0.3998, 0.3643, 0.5831], ["O", 0.9122, 0.9887, 0.2644], ["O", 0.7813, 0.9446, 0.6064], ["Al", 0.7499, 0.331, 0.5805], ["O", 0.0892, 0.4354, 0.4474], ["O", 0.7521, 0.6228, 0.6006], ["O", 0.5655, 0.7324, 0.603], ["Hf", 0.3296, 0.5307, 0.4591], ["O", 0.327, 0.9815, 0.3713], ["O", 0.0222, 0.6987, 0.6346], ["Hf", 0.686, 0.47, 0.7784], ["O", 0.4396, 0.8017, 0.5462], ["Hf", 0.7254, 0.7508, 0.7866], ["Hf", 0.6902, 0.1336, 0.3358], ["O", 0.5131, 0.1206, 0.7038], ["Hf", 0.193, 0.2338, 0.4277], ["O", 0.3458, 0.5513, 0.6394], ["Hf", 0.3558, 0.2574, 0.7847], ["O", 0.1767, 0.0958, 0.5589], ["O", 0.2495, 0.2536, 0.8546], ["O", 0.614, 0.9366, 0.4659], ["O", 0.1081, 0.4352, 0.5668], ["Hf", 0.4857, 0.2779, 0.5426], ["O", 0.8338, 0.6434, 0.4712], ["O", 0.3417, 0.6367, 0.749], ["O", 0.4, 0.2416, 0.4704], ["O", 0.7295, 0.2288, 0.6383], ["O", 0.1136, 0.6624, 0.7472], ["O", 0.206, 0.338, 0.5017], ["O", 0.9139, 0.4744, 0.4284], ["O", 0.5341, 0.0438, 0.2934], ["Al", 0.3923, 0.7164, 0.6132], ["O", 0.6299, 0.3764, 0.7079], ["O", 0.9566, 0.0235, 0.3661], ["O", 0.6417, 0.546, 0.407], ["O", 0.6701, 0.043, 0.5602], ["O", 0.265, 0.0611, 0.7789], ["O", 0.6538, 0.7059, 0.5112], ["O", 0.9695, 0.4382, 0.6684], ["O", 0.0916, 0.2777, 0.374], ["O", 0.2413, 0.968, 0.6668], ["O", 0.8507, 0.2685, 0.5484], ["O", 0.3734, 0.2172, 0.7019], ["O", 0.0285, 0.9072, 0.4758], ["Al", 0.6402, 0.9164, 0.8637], ["O", 0.6744, 0.7626, 0.3079], ["Hf", 0.9024, 0.7661, 0.6631], ["O", 0.5897, 0.5635, 0.7683], ["O", 0.2269, 0.0984, 0.4076], ["O", 0.8661, 0.4779, 0.783], ["Hf", 0.7597, 0.4655, 0.3912], ["O", 0.7093, 0.9887, 0.3637], ["Hf", 0.1808, 0.7812, 0.6835], ["Hf", 0.8199, 0.0877, 0.7771], ["Hf", 0.0672, 0.9855, 0.7671], ["O", 0.7813, 0.3247, 0.3534], ["Hf", 0.9965, 0.9961, 0.5361], ["Hf", 0.6562, 0.8492, 0.6675], ["O", 0.8456, 0.5761, 0.332], ["O", 0.6073, 0.1318, 0.4061], ["O", 0.804, 0.6011, 0.7034], ["O", 0.3347, 0.8874, 0.7365], ["Hf", 0.0956, 0.6161, 0.4542], ["O", 0.1924, 0.2664, 0.6472], ["O", 0.6239, 0.3666, 0.6097], ["O", 0.4853, 0.6555, 0.4218], ["O", 0.8494, 0.1934, 0.4437], ["Hf", 0.3976, 0.854, 0.472], ["O", 0.3658, 0.7772, 0.8306], ["O", 0.9838, 0.1615, 0.5715], ["O", 0.0932, 0.7173, 0.3924], ["Hf", 0.0071, 0.2848, 0.5071], ["O", 0.4343, 0.8421, 0.389], ["H", 0.4879, 0.7546, 0.2637], ["H", 0.9813, 0.8328, 0.2351], ["H", 0.2565, 0.2885, 0.2602], ["H", 0.1261, 0.5329, 0.3073], ["H", 0.8522, 0.1032, 0.8915], ["H", 0.0906, 0.8852, 0.8672], ["H", 0.2893, 0.2873, 0.8899], ["H", 0.4476, 0.8611, 0.8913]]}, "definitions": "The barrier for holes is the channel's valence edge less the insulator's, and that for electrons is the insulator's conduction edge less the channel's. By our own rule, the glass's valence edge passes over one filled level for every 20 anions, which in oxides usually puts it 0.2 to 0.7 eV under the highest, and with nitrogen can put it further. Its conduction edge passes over up to as many empty levels that are spread over fewer than ten atoms.", "run_times": ["r²SCAN and HSE06 on the channel in our DFT code, 2 runs (3 to 12 atoms): 17 to 235 s each on 16 vCPUs (AMD EPYC, Intel Xeon).", "melt, quench and vibrations of the glass with PET-MAD, 6 runs (116 atoms): 1,861 to 2,797 s each on 4 vCPUs (AMD EPYC).", "r²SCAN relaxation of the glass in our DFT code, 6 runs (116 atoms): 190 to 754 s each on 16 vCPUs (AMD EPYC, Intel Xeon).", "levels of the glass in our DFT code, once with HSE06 and twice with dielectric-dependent PBE0, 6 runs (116 atoms): 586 to 992 s each on 16 vCPUs (AMD EPYC, Intel Xeon).", "melt and quench of the film with PET-MAD, 16 runs (157 atoms): 2,080 to 4,168 s each on 4 vCPUs (AMD EPYC).", "relaxation of the sheet on the film with PET-MAD and D3, 16 runs (193 atoms): 593 to 836 s each on 4 vCPUs (AMD EPYC).", "r²SCAN+rVV10 relaxation of the stack in our DFT code, 16 runs (193 atoms): 154 to 281 s each on 16 vCPUs (AMD EPYC, Intel Xeon)."]}